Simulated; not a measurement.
{"formula": "LaCoGe2", "space_group": "Cmmm", "property": "relaxed structure and formation energy", "method": {"name": "r²SCAN", "program": "dft", "known_error": "On magnetic metals in our tests, it missed measured formation enthalpies by 0.08 eV per atom and volumes by 2% on average. Its competing phases and elements may have used any of our builds. Put on one zero, their energies agreed within 0.13 meV per atom in nine of ten, but about one magnetic run in fifty ended in another state."}, "notes": ["A learned potential took the relaxation's first steps, and DFT finished it. No distortion of lower symmetry was looked for, except any that an order of spins or orbitals brings, so the crystal may be unstable against one.", "The hull is built from a list of measured and predicted phases of these elements, in the same method. Most of those were relaxed by a learned potential and then loosely by DFT, which in a few left the potential's cell as it was.", "In our tests the cohesive energies of 22 transition metals missed by 0.4 eV per atom on average, and a compound carries its elements' errors in proportion.", "The states at the Fermi level are averaged over about 0.1 eV.", "A label such as Ge1 counts that element's sites, in the structure's order.", "The formation energy is relative to double hcp La, ferromagnetic fcc Co (lower in r²SCAN than its usual form) and diamond Ge.", "r²SCAN puts the magnetic metals Cr, Fe and Co too low in energy beside many of their compounds, so one that has been made can seem unstable, most of all where that element is among its competing phases. In our tests, the formation energies of CoSb, Co₂P, Zr₂Co, HfCo₂, FeGe, FeSi and Cr₃Si lay about 0.1 to 0.2 eV per atom above measured ones, but those of Pt's alloys with Cr or Fe (CrPt₃, FePt, FePt₃ and Fe₃Pt) lay about as far below.", "r²SCAN can give a metal moments that are too large, or that the real one lacks, and can choose the wrong order."], "structure": {"cell": {"a": 4.202, "b": 17.208, "c": 4.297}, "sites": [["La", "4i", 0, 0.3574, 0], ["Co", "4j", 0, 0.0712, 0.5], ["Ge", "2a", 0, 0, 0], ["Ge", "2c", 0.5, 0, 0.5], ["Ge", "4j", 0, 0.2077, 0.5]], "relaxed_in": "r²SCAN", "before_relaxation": {"source": "a calculated one from the Alexandria database", "space_group": "Cmmm", "cell": {"a": 4.195, "b": 17.273, "c": 4.287}, "sites": [["La", "4i", 0, 0.3575, 0], ["Co", "4j", 0, 0.0709, 0.5], ["Ge", "2a", 0, 0, 0], ["Ge", "2c", 0.5, 0, 0.5], ["Ge", "4j", 0, 0.2067, 0.5]]}}, "values": {"formation_energy_eV_per_atom": -0.631, "energy_above_hull_meV_per_atom": 25, "cohesive_energy_eV_per_atom": 4.73, "band_gap_eV": 0.0, "states_at_fermi_level_per_eV_per_atom": 0.38, "unenhanced_sommerfeld_coefficient_mJ_per_K2_per_mol_of_atoms": 0.9, "density_g_per_cm3": 7.34, "volume_Å3_per_atom": 19.42, "magnetic_order": "antiferromagnetic", "kind_of_order_is_decided_in_this_method": true, "net_moment_μB_per_formula_unit": 0.0, "dimensions_of_bonding": 3, "is_polar": false, "nearest_neighbours_Å": {"Co–Ge": 2.35, "La–Ge": 3.21}, "neighbours": {"La": "10 Ge at 3.21 to 3.35 Å and 4 Co at 3.25 Å", "Co": "5 Ge (1 at 2.35, 2 at 2.43 and 2 at 2.47 Å), 1 Co at 2.45 Å and 4 La at 3.25 Å", "Ge1": "4 Co at 2.47 Å, 4 Ge at 3.00 Å and 4 La at 3.23 Å", "Ge2": "4 Co at 2.43 Å, 4 Ge at 3.00 Å and 4 La at 3.26 Å", "Ge3": "1 Co at 2.35 Å, 2 Ge at 2.56 Å and 6 La (4 at 3.21 and 2 at 3.35 Å)"}, "lowest_mixture_of_other_formulas": [{"formula": "LaCo2Ge2", "space_group": "I4/mmm", "share_of_atoms": 0.536, "formation_energy_eV_per_atom": -0.537, "structure_is_from": "the Materials Project"}, {"formula": "La3Ge5", "space_group": "Fdd2", "share_of_atoms": 0.286, "formation_energy_eV_per_atom": -0.855, "structure_is_from": "the Materials Project"}, {"formula": "LaCoGe3", "space_group": "I4mm", "share_of_atoms": 0.179, "formation_energy_eV_per_atom": -0.569, "structure_is_from": "the Materials Project"}], "energy_above_that_mixture_meV_per_atom": 3}, "notes_on_the_results": {"notes": ["The crystal lies 25 meV per atom above another structure of this formula, one from the Materials Project in space group Cmcm. That structure has a formation energy of −0.655 eV per atom and 19.4 Å³ per atom, and is listed with 8 atoms in its primitive cell. On its own mesh of k-points, that structure's gap is zero in r²SCAN. The Materials Project or the COD lists a sample in that space group."]}, "run_times": {"relaxation_and_ground_state": ["The learned potential PET-OMat, first guess at the structure, which DFT may not use (8 atoms): 7 s on 4 vCPUs (Intel Xeon).", "r²SCAN single point, 10 runs (8 atoms): from 11 s (216 k-points, light settings) to 32 s (216 k-points, spin-polarised, light settings) on 4 vCPUs (AMD EPYC), summing to 3.0 min.", "r²SCAN single point, 15 runs: from 10 s (16 atoms, 144 k-points, light settings) to 42 s (32 atoms, 80 k-points, spin-polarised, light settings) on 16 vCPUs (AMD EPYC), summing to 4.4 min.", "r²SCAN relaxation, 3 runs: from 11 s (8 atoms, 280 k-points, 5 steps) to 32 s (16 atoms, 147 k-points, spin-polarised, 6 steps) on 16 vCPUs (AMD EPYC), summing to 60 s.", "r²SCAN single point with band energies (16 atoms, 288 k-points, bands at 219 k-points, spin-polarised): 63 s on 16 vCPUs (AMD EPYC).", "Together these used 1.9 vCPU-hours."]}}